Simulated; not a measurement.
{"formula": "CoRh3Ga4", "space_group": "P4/mmm", "property": "magnetic moments under pressure", "method": {"name": "r²SCAN, from cells of slightly less and more volume with the shape and atoms relaxed, at 0 K", "program": "dft", "known_error": "In our tests of r²SCAN on three strongly magnetic metals, the net moment's fall with pressure was within 12% of the measured one in two of them, but three times too small in YFe₂, and in 29 crystals whose d ln m/d ln V was 1 or more, another meta-GGA found no magnetic order in half, and typically differed by a factor of two in the rest."}, "notes": ["The remaining notes are on the crystal's structure and ground state.", "r²SCAN puts the magnetic metals Cr, Fe and Co too low in energy beside many of their compounds, so one that has been made can seem unstable, most of all where that element is among its competing phases.", "r²SCAN can give a metal moments that are too large, or that the real one lacks, and can choose the wrong order."], "caution": "Some of these results are doubtful; see the notes after them.", "values": {"log_moment_slope_with_log_volume": 2.14, "hydrostatic_bulk_modulus_GPa": 196}, "structure": {"cell": {"a": 2.969, "c": 11.907}, "sites": [["Co", "1a", 0, 0, 0], ["Rh", "1b", 0, 0, 0.5], ["Rh", "2g", 0, 0, 0.2458], ["Ga", "2h", 0.5, 0.5, 0.114], ["Ga", "2h", 0.5, 0.5, 0.3714]], "relaxed_in": "r²SCAN", "starting_structure": "a calculated one from the Alexandria database"}, "ground_state": {"method": "r²SCAN", "program": "dft", "energy_above_hull_meV_per_atom": 1, "magnetic_order": "ferromagnetic", "kind_of_order_is_decided_in_this_method": false}, "notes_on_the_results": {"notes": ["With 2% less and more volume (steps of 0.02 in ln V), and the shape and atoms relaxed, in the same magnetic order, the pressure changes by +4.09 and −3.75 GPa, which is a bulk modulus of 196 GPa. Each 1% of volume changes a by 0.32% and c by 0.35%.", "The integral of the spin density's size, which is 0.18 μB per atom, changes by −4.86% when squeezed and by +3.72% when stretched, so d ln m/d ln V is 2.14. The net moment changes by −0.052 and +0.031 μB per formula unit.", "Its elastic constants didn't settle whether the structure is mechanically stable, and these results are for it with its symmetry kept.", "The remaining notes are on the crystal's structure and ground state.", "The magnetic order is undecided, since the lowest states are too close to rank with confidence."]}, "run_times": {"this_property": ["r²SCAN relaxation in a fixed cell, 7 runs (8 atoms, 864 k-points, spin-polarised): from 17 s to 22 s (both of those: 3 steps) on 16 vCPUs (AMD EPYC), summing to 2.2 min."]}}